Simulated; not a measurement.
{"formula": "Ba2NdCu3O6", "space_group": "P4/mmm", "property": "pair of antisites", "of": {"defect": "Ba and Nd on each other's sites", "charge": 0}, "method": {"name": "r²SCAN supercell, relaxed in a fixed cell", "program": "our DFT code", "known_error": "It wasn't checked against measurement; in our tests larger cells changed it by up to 0.52 eV, and may change it by more where the two atoms aren't neighbours or leave their sites."}, "notes": ["Two nearby atoms of unlike elements, from among Ba, Cu and Nd, were exchanged in an antiferromagnetic supercell of 96 atoms that repeats every 11.0 Å, and all atoms were relaxed in the fixed cell.", "An element's sites are numbered in the order in which the structure lists them.", "The remaining notes are on the crystal's structure and ground state.", "Nd is calculated as trivalent, with its 4f electrons held in the core, so their moment and levels are left out. Its PAW file is pslibrary's, regenerated with an added f projector that was set by agreement with VASP.", "Without a U, r²SCAN can turn an insulating oxide or halide with moments into a metal.", "r²SCAN can give a metal moments that are too large, or that the real one lacks, and can choose the wrong order."], "structure": {"cell": {"a": 3.889, "c": 11.931}, "sites": [["Ba", "2g", 0, 0, 0.3091], ["Nd", "1a", 0, 0, 0], ["Cu", "1d", 0.5, 0.5, 0.5], ["Cu", "2h", 0.5, 0.5, 0.1441], ["O", "2h", 0.5, 0.5, 0.3495], ["O", "4i", 0, 0.5, 0.1288]], "relaxed_in": "r²SCAN", "starting_structure": "a calculated one from the Materials Project"}, "values": {"energy_to_exchange_two_nearby_atoms_eV": 1.36}, "ground_state": {"method": "r²SCAN", "program": "our DFT code", "energy_above_hull_meV_per_atom": 0, "magnetic_order_without_4f_moments": "antiferromagnetic"}, "notes_on_the_results": {"notes": ["The cheapest pair that stays exchanged is Ba–Nd (3.69 Å), whose exchange takes 1.36 eV.", "The mean distance to the atoms that were nearest to each site goes from 2.85 to 2.57 Å with Nd on Ba's site (8 O) and from 2.48 to 2.64 Å with Ba on Nd's site (8 O). The distances that shorten by 0.4 Å or more, to under 3.6 Å, are 4 O–O from 3.89 to 3.40 Å.", "A learned potential (PET-OMat) gave DFT its first guesses, and found no other low minimum by pushing the atoms around this pair, leaving aside any in which it goes back. Also relaxed: Ba–Cu2 (6.46 Å) from its first guess, 3.68 eV higher; Ba–Cu2 (6.46 Å) from a pushed guess, 3.73 eV higher; Ba–Cu2 (6.07 Å), 4.14 eV higher. Part of that comparison is only on the relaxation's coarser k-points. Ba–Cu2 (3.38 Å) doesn't count, since on relaxing one of the two atoms goes back to its own site. Further pairs were relaxed only with that potential, which puts Ba–Cu1 (3.57 Å), Cu2–Nd (3.24 Å) and Cu1–Nd (6.57 Å) higher, though it can misrank them."]}, "run_times": {"this_property": ["The learned potential PET-OMat, relaxations of a supercell with an antisite pair, 2 runs (96 atoms): 66 s (5 defect positions) and 76 s (2 defect positions) on 16 vCPUs (AMD EPYC).", "Our DFT code, r²SCAN relaxation in a fixed cell, 8 runs (96 atoms, 3×3×3 k-mesh, spin-polarised): from 1.9 min (4 steps) to 8.4 min (17 steps) on 16 vCPUs (AMD EPYC), summing to 36 min.", "Our DFT code, r²SCAN single point, 14 runs (spin-polarised): from 20 s (24 atoms, 108 k-points) to 6.2 min (96 atoms, 96 k-points) on 16 vCPUs (AMD EPYC), summing to 46 min.", "Our DFT code, r²SCAN single point (96 atoms, 96 k-points, spin-polarised): 7.4 min on 32 vCPUs (AMD EPYC).", "Together these used 26 vCPU-hours.", "Its runs, timed or not, include those on the perfect crystal."]}}